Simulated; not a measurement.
{"formula": "KCeSiS4", "space_group": "P2_1/m", "property": "orbital make-up of the electronic states", "method": {"name": "r²SCAN+rVV10, with Löwdin's projections of the states", "program": "our DFT code", "known_error": "In our tests on 61 crystals, our DFT code and VASP agreed within 0.05 eV on a centre and 1 point on a share nine times in ten, but another choice of orbitals often changes a share by 10 to 60% of itself, and typically moves a centre by 0.1 eV, or by 0.3 for an early metal's d and 0.7 for a metal's p."}, "notes": ["Our DFT code projects the states on free atoms' orbitals, made orthogonal by Löwdin's method, and our own script averages over energy, so counts and shares are approximate.", "A shell's centre is the mean energy of the middle 80% of its filled states, over all its element's atoms, and its marks are the means around their 10% and 90% points. Its count includes its share of the bonds, so a formally empty shell has one too.", "Energies are from the valence-band top, and states are counted down to −12 eV, or −17 for K 3p, Ce 5d, Si 3p and S 3p. A shell may have gaps between its marks, so its centre is a mean and needn't be a level. Weight in a distant band can pull a mark far out, and the centre too.", "The shares of the highest filled and the lowest empty state are means over any states that are degenerate with them. Those within 0.3 eV can differ, since a flatter band nearby can outweigh that state.", "The rest of the states lies in shells that aren't named, such as most elements' outer s, or in no orbital, as between the atoms. Most metals' empty p shells aren't projected on, so their neighbours' counts and shares take in part of that weight.", "The d shell of Ce is wide enough to take in part of the neighbours' states, so its weight in the filled states can be too high.", "These states are calculated without spin–orbit coupling, which would split Ce 4f.", "The remaining notes are on the crystal's structure and ground state.", "r²SCAN leaves the 4f electron of trivalent Ce at the Fermi level, which can make an insulator a metal. A partly filled 4f shell has several states in r²SCAN, and a calculation can end in one that is up to 0.1 eV per atom above the lowest.", "r²SCAN+rVV10 can choose the wrong magnetic order, or give one to a crystal that really has none."], "caution": "The crystal's structure or ground state is in some doubt; see the notes after the results.", "values": {"filled_shells": {"K 3p": {"electrons_per_atom": 6.0, "centre_eV": -14.19, "lower_mark_eV": -14.3, "upper_mark_eV": -13.9}, "Ce 5d": {"electrons_per_atom": 1.7, "centre_eV": null, "lower_mark_eV": null, "upper_mark_eV": -2.3}, "Ce 4f": {"electrons_per_atom": 1.2, "centre_eV": -0.34, "lower_mark_eV": -2.4, "upper_mark_eV": 0.0}, "Si 3p": {"electrons_per_atom": 2.2, "centre_eV": null, "lower_mark_eV": null, "upper_mark_eV": -4.4}, "S 3p": {"electrons_per_atom": 4.7, "centre_eV": -3.29, "lower_mark_eV": -5.8, "upper_mark_eV": -2.0}}, "shares_within_0.3_eV_of_the_valence_band_top_percent": {"Ce 4f": 97, "S 3p": 2, "Ce 5d": 1}, "shares_within_0.3_eV_of_the_conduction_band_bottom_percent": {"Ce 4f": 95, "S 3p": 2, "Ce 5d": 1, "the rest": 1}, "shares_of_the_highest_filled_state_percent": {"Ce 4f": 94, "S 3p": 5, "Ce 5d": 1}, "shares_of_the_lowest_empty_state_percent": {"Ce 4f": 96, "Ce 5d": 2, "Si 3p": 1, "the rest": 1}, "other_spins_edge_below_the_valence_band_top_eV": 1.4, "other_spins_edge_above_the_conduction_band_bottom_eV": 0.77, "top_and_bottom_have_opposite_spins": false}, "structure": {"cell": {"a": 6.53, "b": 6.539, "c": 8.581, "beta": 107.59}, "sites": [["K", "2e", 0.2251, 0.25, 0.4336], ["Ce", "2e", 0.2651, 0.25, 0.9468], ["Si", "2e", 0.7112, 0.25, 0.8116], ["S", "2e", 0.8952, 0.25, 0.064], ["S", "2e", 0.9071, 0.25, 0.6575], ["S", "4f", 0.501, 0.0029, 0.2288]], "relaxed_in": "r²SCAN+rVV10", "starting_structure": "a measured one from the Crystallography Open Database"}, "ground_state": {"method": "r²SCAN+rVV10", "program": "our DFT code", "energy_above_hull_meV_per_atom": 0, "magnetic_order": "ferromagnetic", "kind_of_order_is_decided_in_this_method": false}, "notes_on_the_results": {"notes": ["Part of Ce 5d lies far down, among the s bands, which pull its lower mark down to −13.0 eV, and can pull its centre too, which comes out at −4.50 eV, so neither is given as a value.", "Part of Si 3p lies far down, among the s bands, which pull its lower mark down to −13.4 eV, and can pull its centre too, which comes out at −7.84 eV, so neither is given as a value.", "The highest energy at which K 3p holds most of the states is −14.05 eV, and the next band begins 0.50 eV above that.", "The remaining notes are on the crystal's structure and ground state.", "The magnetic order is undecided, since the lowest states are too close to rank with confidence.", "Beside the open 4f shell of trivalent Ce, the gap in r²SCAN+rVV10 usually opens at the 4f levels, and one of this size was typically a third of HSE06's in our tests."]}, "run_times": {"this_property": ["Our DFT code, r²SCAN+rVV10 single point with density of states (14 atoms, 100 k-points, 567-point k-mesh for the density of states, spin-polarised): 80 s on 16 vCPUs (AMD EPYC)."]}}